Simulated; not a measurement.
{"formula": "SiO2", "space_group": "P3_221", "property": "point defect", "of": {"defect": "Ce on Si's site"}, "method": {"name": "DD-RSH-CAM supercell at one k-point, with the atoms relaxed from where r²SCAN left them after a search in PBEsol, and corrected for its size", "program": "VASP 6.6.1, with our DFT code for the band gap and the permittivities, and pydefect 0.10.1 for the correction", "known_error": "Levels of a 4f shell weren't checked against measurement, but in r²SCAN Eu's lay 1.1 and 2.9 eV nearer the valence band, in two crystals, than an empirical model of spectra puts them; those tests had no relaxation in the hybrid. This method failed a later check on impurities of many sorts, though it would have passed without the cases in Ge. It missed 6 of 24 measured levels, and we allowed at most a fifth. With each missed one put at a band edge, it was off by 19% of the gap on average, and a guess of mid-gap by 28%. That leaves out 82 more, which it hadn't settled or hadn't been run for. Of the 17 in hosts other than Ge it missed 3, and was off by 14%, against that guess's 25%."}, "notes": ["Charges from +2 to −4 were calculated, in a supercell of 72 atoms whose images lie 9.8 Å apart. There, at one mean-value k-point, away from Γ, VASP relaxed 36 defect structures with PBEsol, and then, with r²SCAN, the best at each charge that the defect held. A relaxation stops, often at its first step in the second functional, once it is predicted to gain under 4 meV more in the first or 8 meV in the second, and that gain is counted. One that runs out of steps may have up to 50 meV left. The size correction (after Kumagai and Oba) uses a static permittivity of 4.4 to 4.6 by axis.", "VASP then relaxed the perfect cell and eight of the defect's structures in DD-RSH-CAM, on the same lattice. The perfect cell's atoms moved by up to 0.12 Å, which gained 1.12 eV, and the defect's structures were given the same moves beforehand. The valence-band top is the perfect cell's highest level, moved by r²SCAN's step from its k-point to the true top. The gap of 10.94 eV is DD-RSH-CAM's by our DFT code on r²SCAN's structure, plus the 0.09 eV by which relaxing widened it at the cell's k-point. DD-RSH-CAM's share of exact exchange falls from 100% at short range to 42% at long range, which is the inverse of the crystal's electronic permittivity, and is half way between at 0.3 Å.", "An electron that might trap itself beside it wasn't sought. Only the nearest neighbours are listed, so longer bonds may be left out.", "The remaining notes are on the crystal's structure and ground state.", "The gap in r²SCAN is typically 20 to 30% too narrow, by our tests."], "caution": "Some of these results are doubtful; see the notes after them.", "values": {"stable_charges": null, "transition_levels": null}, "structure": {"cell": {"a": 4.923, "c": 5.418}, "sites": [["Si", "3a", 0.4693, 0, "2/3"], ["O", "6c", 0.1448, 0.7315, 0.5483]], "relaxed_in": "r²SCAN", "starting_structure": "a measured one from the Crystallography Open Database"}, "ground_state": {"method": "r²SCAN", "program": "our DFT code", "energy_above_hull_meV_per_atom": 0, "magnetic_order": "none"}, "notes_on_the_results": {"notes": ["The defect's levels aren't settled, since at a charge of +2 and −4 the whole cell rearranged. Started from the same rearrangement, the perfect supercell gains nothing that matters in PBEsol, so the rearrangement is the defect's own, and reaches too far for this cell. The study goes on without counting those runs of the defect, so none of the numbers below is settled. That leaves no calculated state at a charge of +2, though one there may be stable. It may lie far lower, so any formation energy below may be far too high, and any charge beyond those that were calculated is a guess.", "As the Fermi level rises through the gap, the defect's charge goes from +1 to 0, then −1, then −3. (+1/0) lies 3.09 eV above the valence-band top and 7.86 eV below the conduction-band bottom. (0/−1) lies 6.87 eV above the valence-band top and 4.07 eV below the conduction-band bottom. (−1/−3) lies 10.45 eV above the valence-band top and 0.49 eV below the conduction-band bottom. It takes more than one electron at once (negative U), and there the charge −2 lies 1.57 eV higher.", "Counting from the valence-band top, the study from r²SCAN's energies, in HSE06's gap of 7.8 eV, has (+1/0) at 0.98 eV; (0/−1) at 5.22 eV. That puts (+1/0) 6.80 eV and (0/−1) 2.55 eV below HSE06's conduction-band bottom.", "At a charge of 0, it has 4 O at 2.03 to 2.06 Å, where Si had 4 O at 1.59 Å, and lies 0.3 Å off the site. At a charge of −1, with one unpaired electron and 98% of the atoms' spin on one Ce, it has 4 O at 2.16 to 2.20 Å, where Si had 4 O at 1.59 Å, and lies 0.4 Å off the site, and 3 O atoms have moved 0.7 to 0.9 Å away from the defect's site. At a charge of +1, with one unpaired electron and 92% of the atoms' spin on one O, it has 3 O at 1.98 to 2.06 Å, where Si had 4 O at 1.59 Å (of which 1 O is now 2.75 Å away), and lies 1.4 Å off the site, and 2 O atoms have moved 0.8 to 0.9 Å away from the defect's site. At a charge of −3, with one unpaired electron and 98% of the atoms' spin on one Ce, it has 4 O at 2.16 to 2.33 Å, where Si had 4 O at 1.59 Å, and lies 0.5 Å off the site, and one O atom has moved 2.2 Å off its site.", "In DD-RSH-CAM some of the charge is in a band at a charge of −4, so that state is left out.", "The defect's own relaxation in DD-RSH-CAM gained 0.36 eV at +1, 0.22 eV at 0, 0.31 eV at −1, 0.49 eV at −2 and 0.65 eV at −3.", "At a charge of −1 the defect can capture a hole from the valence-band top, which frees 6.87 eV. Its luminescence isn't settled, since its levels aren't, so these numbers are only for information. The atoms then move, by 2.5 amu^½ Å in mass-weighted distance, and give 1.50 eV to phonons, so the emission peaks at 5.37 eV. Of that relaxation, 0.40 eV is the correction for the cell's size, mostly for the ions' polarisation beyond it. The motion and its forces are only those within the cell. By the forces that set off that motion, the phonons' mean energy is 92 meV, and so the Huang–Rhys factor is 16. That makes the band 0.88 eV wide at half its height in the cold, and 0.90 eV at 300 K. The two states' parabolas cross 4.8 eV up, which is the classical barrier to capture without light. Any error in DD-RSH-CAM's gap passes into these energies.", "At a charge of +2 and −4 at least one starting structure didn't settle, or rearranged the whole cell, and is left out. Where Ce has a partly filled d or f shell, its levels are less sure, since its starting structures and spins come from semilocal functionals, and a hybrid too can misplace such a shell. Spin–orbit coupling is left out, though it is strong in the f shell of Ce.", "These further numbers aren't settled. A state at a charge of +2 isn't counted, since the whole cell rearranged before the hybrid's own relaxation. If it is counted, then by DD-RSH-CAM's own states, at +2, +1, 0, −1, −2, −3 and −4, (+2/+1) lies 1.99 eV above the valence-band top.", "No functional gave this defect settled charges or levels, so there are none to compare."]}, "run_times": {"this_property": ["Our DFT code, r²SCAN DFPT permittivity and Born charges with their ground state (9 atoms, 5×5×5 k-mesh, further k-points of its own for the field's response): 7 s on 4 vCPUs (AMD EPYC 9R45).", "Our DFT code, RPA@r²SCAN dielectric matrix at one q-point with its ground state (9 atoms, 9 k-points, 1,021 empty bands, 150 eV screening cutoff): 10 s on 16 vCPUs (AMD EPYC).", "Our DFT code, DD-RSH-CAM single point (9 atoms, 4×4×4 k-mesh): 12 s on 16 vCPUs (AMD EPYC).", "Our DFT code, DD-RSH-CAM's screened stand-in single point with band energies (9 atoms, 4×4×4 k-mesh, bands at 3 k-points): 17 s on 16 vCPUs (AMD EPYC).", "Our DFT code, r²SCAN single point (9 atoms, 5×5×5 k-mesh): 3 s on 4 vCPUs (AMD EPYC).", "Our DFT code, HSE06 single point with band energies (9 atoms, 4×4×4 k-mesh, bands at 3 k-points): 11 s on 16 vCPUs (AMD EPYC).", "Our DFT code, r²SCAN single point with band energies (9 atoms, 180 k-points, bands at 4 k-points): 4 s on 4 vCPUs (AMD EPYC).", "Our DFT code, r²SCAN DFPT Γ-point phonons, permittivity and Born charges with their ground state (9 atoms, 5×5×5 k-mesh, further k-points of its own for the field's response): 11 s on 16 vCPUs (AMD EPYC).", "pydefect, finite-size charge corrections, 46 runs: 1 to 4 s each on 4 vCPUs (AMD EPYC), summing to 1.9 min.", "Its runs, timed or not, include those on the perfect crystal, and the semilocal search for the defect's structures."]}}